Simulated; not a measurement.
{"formula": "Na2TiOS2", "space_group": "P2_1/c", "property": "band gap under pressure", "method": {"name": "r²SCAN, from cells of slightly less and more volume with the shape and atoms relaxed, at 0 K", "program": "dft", "known_error": "In our tests of r²SCAN on nine mostly stiff crystals without moments, the gap's dE/d ln V was on average 1.0 eV from the measured one and its dE/dP 7 meV per GPa, though a soft crystal's error per GPa can be many times that."}, "notes": ["The remaining notes are on the crystal's structure and ground state.", "The gap in r²SCAN is typically 20 to 30% too narrow, by our tests."], "caution": "Some of these results are doubtful; see the notes after them.", "structure": {"cell": {"a": 6.862, "b": 13.588, "c": 5.739, "beta": 113.26}, "sites": [["Na", "4e", 0.1041, 0.1384, 0.0448], ["Na", "4e", 0.2866, 0.5573, 0.1483], ["Ti", "4e", 0.4776, 0.1835, 0.6592], ["O", "4e", 0.4819, 0.7074, 0.1366], ["S", "4e", 0.1372, 0.1434, 0.5574], ["S", "4e", 0.3088, 0.5583, 0.6486]], "relaxed_in": "r²SCAN", "starting_structure": "a calculated one from the Materials Project"}, "values": {"gap_slope_with_pressure_meV_per_GPa": 12.2, "gap_slope_with_log_volume_eV": -0.38, "least_direct_gap_slope_with_log_volume_eV": -0.34, "hydrostatic_bulk_modulus_GPa": 30.7}, "ground_state": {"method": "r²SCAN", "program": "dft", "energy_above_hull_meV_per_atom": 0, "band_gap_eV": 2.83, "magnetic_order": "none"}, "notes_on_the_results": {"notes": ["With 2% less and more volume (steps of 0.02 in ln V), and the shape and atoms relaxed, the pressure changes by +0.65 and −0.58 GPa, which is a bulk modulus of 30.7 GPa. Each 1% of volume changes a by 0.45%, b by 0.32% and c by 0.19%, and the angles too.", "The r²SCAN gap changes by +8 meV when squeezed and by −7 meV when stretched, so dE/d ln V is −0.38 eV and dE/dP is 12.2 meV per GPa.", "The least direct gap changes by +7 meV when squeezed and by −6 meV when stretched, so its dE/d ln V is −0.34 eV and its dE/dP is 10.9 meV per GPa.", "A slope of under 1 eV in the volume is within the method's error, so even its sign is unsure."]}, "run_times": {"this_property": ["r²SCAN relaxation in a fixed cell, 7 runs (24 atoms, 84 k-points): from 14 s (1 step) to 38 s (5 steps) on 16 vCPUs (AMD EPYC), summing to 3.4 min.", "r²SCAN single point with band energies, 3 runs (24 atoms): from 10 s (24 k-points, bands at 34 k-points) to 12 s (20 k-points, bands at 31 k-points) on 16 vCPUs (AMD EPYC), summing to 34 s.", "Together these used 63 vCPU-minutes."]}}